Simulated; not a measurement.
{"formula": "LiBrCl4", "space_group": "P-1", "property": "relaxed structure and formation energy", "method": {"name": "r²SCAN+rVV10", "program": "dft", "known_error": "On layered crystals in our tests, it missed measured formation enthalpies by 0.08 eV per atom and volumes by 1.9% on average. Its competing phases and elements may have used any of our builds. Put on one zero, their energies agreed within 0.13 meV per atom in nine of ten, but about one magnetic run in fifty ended in another state."}, "notes": ["The hull is built from a list of measured and predicted phases of these elements, in the same method. Most of those were relaxed by a learned potential and then loosely by DFT, which in a few left the potential's cell as it was.", "A label such as Cl1 counts that element's sites, in the structure's order.", "The formation energy is relative to bcc Li, solid Br₂ and Cl₂ molecules.", "Our list of phases has no other structure of this formula, so none was compared.", "The gap of a halide in r²SCAN+rVV10 is typically 25 to 35% too narrow, by our tests."], "caution": "Some of these results are doubtful; see the notes after them.", "structure": {"cell": {"a": 5.922, "b": 7.706, "c": 7.875, "alpha": 87.71, "beta": 112.73, "gamma": 114.71}, "sites": [["Li", "2i", 0.2261, 0.1923, -0.044], ["Br", "2i", 0.139, 0.8425, 0.6226], ["Cl", "2i", 0.1516, 0.8635, -0.0507], ["Cl", "2i", 0.1667, 0.8415, 0.3412], ["Cl", "2i", 0.5623, 0.4067, 0.8119], ["Cl", "2i", 0.3964, 0.605, 0.728]], "relaxed_in": "r²SCAN+rVV10", "before_relaxation": {"source": "a calculated one from the Alexandria database", "space_group": "P-1", "cell": {"a": 7.026, "b": 8.076, "c": 8.108, "alpha": 100.02, "beta": 102.55, "gamma": 104.5}, "sites": [["Li", "2i", 0.2495, 0.4954, 0.0056], ["Br", "2i", 0.246, 0.8587, 0.6441], ["Cl", "2i", 0.0779, 0.7268, 0.0264], ["Cl", "2i", 0.1631, 0.7908, 0.335], ["Cl", "2i", 0.3384, 0.1727, 0.7131], ["Cl", "2i", 0.4325, 0.4838, 0.7778]]}}, "values": {"formation_energy_eV_per_atom": -0.762, "energy_above_hull_meV_per_atom": 60, "cohesive_energy_eV_per_atom": 2.15, "band_gap_eV": 2.29, "gap_is_direct": false, "least_direct_gap_eV": 2.31, "density_g_per_cm3": 2.55, "volume_Å3_per_atom": 24.83, "magnetic_order": "none", "dimensions_of_bonding": 2, "is_polar": false, "nearest_neighbours_Å": {"Cl–Cl": 2.1, "Br–Cl": 2.29, "Li–Cl": 2.38}, "neighbours": {"Li": "6 Cl (5 at 2.38 to 2.61 and 1 at 3.15 Å) [1 more Cl at 3.55 Å]", "Br": "2 Cl at 2.29 and 2.55 Å (175° apart)", "Cl1": "2 Li at 2.38 and 2.49 Å and 1 Br at 2.55 Å", "Cl2": "1 Br at 2.29 Å and 1 Li at 2.51 Å", "Cl3": "1 Cl at 2.10 Å and 2 Li at 2.61 and 3.15 Å", "Cl4": "1 Cl at 2.10 Å and 1 Li at 2.59 Å"}, "shortest_distances_of_other_pairs_Å": {"Li–Li": 3.33}, "lowest_mixture_of_other_formulas": [{"formula": "Cl2", "space_group": "Cmce", "share_of_atoms": 0.333, "formation_energy_eV_per_atom": -0.207, "structure_is_from": "the Materials Project"}, {"formula": "BrCl", "space_group": "Cmcm", "share_of_atoms": 0.333, "formation_energy_eV_per_atom": -0.132, "structure_is_from": "the Materials Project"}, {"formula": "LiCl", "space_group": "Fm-3m", "share_of_atoms": 0.333, "formation_energy_eV_per_atom": -2.126, "structure_is_from": "the Materials Project"}], "energy_above_that_mixture_meV_per_atom": 60}, "notes_on_the_results": {"notes": ["DFT reaches this structure both by itself and after a learned potential has taken the relaxation's first steps. No distortion of lower symmetry was looked for, except any that an order of spins or orbitals brings, so the crystal may be unstable against one.", "The crystal's relaxation moved far from the starting structure.", "Through its 6 Cl, Li shares edges with 2 Li. That count leaves out Br.", "The strongest bonds, judged by their lengths, form layers, and the shortest contact between those is Br–Cl at 2.76 Å.", "No moments survive from a start with parallel spins.", "The band gap is indirect, from the zone-boundary point k = (0, 0, 0.5) to a point near k = (−0.12, 0.3, 0.49). At their nearest, the two edges' k-points lie 0.25 Å⁻¹ apart. The least direct gap lies at the zone-boundary point k = (0.5, 0, −0.5). Here k is in the reciprocal axes of the conventional cell."]}, "run_times": {"relaxation_and_ground_state": ["The learned potential PET-MAD, first guess at the structure, which DFT may not use (12 atoms): 17 s on 4 vCPUs (Intel Xeon).", "r²SCAN+rVV10 single point, 2 runs (12 atoms, 36 k-points, spin-polarised): 4 to 12 s each on 16 vCPUs.", "r²SCAN+rVV10 relaxation, 4 runs (12 atoms): from 7 s (24 k-points, 5 steps) to 26 s (18 k-points, 24 steps) on 16 vCPUs (Intel Xeon), summing to 62 s.", "r²SCAN+rVV10 single point with band energies, 3 runs (12 atoms, 36 k-points): from 5 s (bands at 98 k-points) to 12 s (bands at 154 k-points) on 16 vCPUs, summing to 28 s.", "Together these used 29 vCPU-minutes."]}}